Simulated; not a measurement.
{"formula": "Cs3Br2Cl", "space_group": "Immm", "property": "electric field gradients and quadrupole couplings", "method": {"name": "r²SCAN+rVV10", "program": "dft", "known_error": "In our tests on 74 crystals, 83 quadrupole couplings of various elements lay typically 10% from the measured ones, and within 25% four times in five, though small ones can be far off."}, "notes": ["The gradients are for atoms at rest. Vzz is the tensor's principal value of largest size. A coupling is the size of eQVzz/h, for the isotope's tabulated quadrupole moment Q (Stone, IAEA, INDC(NDS)-0833, 2021). A site's number counts its element's sites in the structure's order.", "The remaining notes are on the crystal's structure and ground state.", "The gap of a halide in r²SCAN+rVV10 is typically 25 to 35% too narrow, by our tests."], "caution": "Some of these results are doubtful; see the notes after them.", "structure": {"cell": {"a": 5.032, "b": 7.132, "c": 15.111}, "sites": [["Cs", "2a", 0, 0, 0], ["Cs", "4i", 0, 0, 0.3413], ["Br", "4j", 0.5, 0, 0.1692], ["Cl", "2d", 0.5, 0, 0.5]], "relaxed_in": "r²SCAN+rVV10", "starting_structure": "a calculated one from the Alexandria database"}, "values": {"sites": {"Cs1": {"Vzz_1e21_V_per_m2": 1.42, "asymmetry": 0.98, "isotope": "133Cs", "quadrupole_coupling_size_MHz": 0.118, "highest_NQR_line_MHz": 0.023}, "Cs2": {"Vzz_1e21_V_per_m2": 0.62, "asymmetry": 0.32, "isotope": "133Cs", "quadrupole_coupling_size_MHz": 0.051, "highest_NQR_line_MHz": 0.011}, "Br": {"Vzz_1e21_V_per_m2": 0.44, "asymmetry": 0.85, "isotope": "79Br", "quadrupole_coupling_size_MHz": 3.25, "highest_NQR_line_MHz": 1.81}, "Cl": {"Vzz_1e21_V_per_m2": 0.44, "asymmetry": 0.74, "Vzz_axis": "along b (towards a neighbouring Cs)", "isotope": "35Cl", "quadrupole_coupling_size_MHz": 0.86, "highest_NQR_line_MHz": 0.468}}}, "ground_state": {"method": "r²SCAN+rVV10", "program": "dft", "energy_above_hull_meV_per_atom": 44, "magnetic_order": "none"}, "notes_on_the_results": {"notes": ["By Löwdin's projections, Cl's p orbital along the axis of Vzz holds 1.84 electrons, and the two across it 1.84 each on average. These counts move charge from anions to cations, so they compare only between sites with like neighbours, and to about 0.03 electron. In our tests an imbalance of under 0.2 electron followed the gradient poorly.", "Where the asymmetry is near 1, Vzz's sign and axis say little."]}, "run_times": {"this_property": ["r²SCAN+rVV10 single point with electric field gradients (6 atoms, 144 k-points): 25 s on 4 vCPUs (Intel Xeon).", "r²SCAN+rVV10 single point (6 atoms, 144 k-points): 26 s on 4 vCPUs (Intel Xeon).", "Together these used 3.4 vCPU-minutes."]}}